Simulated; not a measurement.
{"formula": "TiV2Fe3", "space_group": "P4/mmm", "property": "relaxed structure and formation energy", "method": {"name": "r²SCAN", "program": "dft", "known_error": "On magnetic metals in our tests, it missed measured formation enthalpies by 0.08 eV per atom and volumes by 2% on average. Its competing phases and elements may have used any of our builds. Put on one zero, their energies agreed within 0.13 meV per atom in nine of ten, but about one magnetic run in fifty ended in another state."}, "notes": ["A learned potential took the relaxation's first steps, and DFT finished it. No distortion of lower symmetry was looked for, except any that an order of spins or orbitals brings, so the crystal may be unstable against one.", "The hull is built from a list of measured and predicted phases of these elements, in the same method. Most of those were relaxed by a learned potential and then loosely by DFT, which in a few left the potential's cell as it was.", "In our tests the cohesive energies of 22 transition metals missed by 0.4 eV per atom on average, and a compound carries its elements' errors in proportion.", "The states at the Fermi level are averaged over about 0.1 eV.", "A label such as Fe1 counts that element's sites, in the structure's order.", "The formation energy is relative to ω-Ti (lower in r²SCAN than its usual form), bcc V and ferromagnetic bcc Fe.", "Our list of phases has no other structure of this formula, so none was compared.", "r²SCAN puts the magnetic metals Cr, Fe and Co too low in energy beside many of their compounds, so one that has been made can seem unstable, most of all where that element is among its competing phases. In our tests, the formation energies of CoSb, Co₂P, Zr₂Co, HfCo₂, FeGe, FeSi and Cr₃Si lay about 0.1 to 0.2 eV per atom above measured ones, but those of Pt's alloys with Cr or Fe (CrPt₃, FePt, FePt₃ and Fe₃Pt) lay about as far below.", "r²SCAN can give a metal moments that are too large, or that the real one lacks, and can choose the wrong order."], "values": {"formation_energy_eV_per_atom": -0.118, "energy_above_hull_meV_per_atom": 38, "cohesive_energy_eV_per_atom": 4.79, "band_gap_eV": 0.0, "states_at_fermi_level_per_eV_per_atom": 0.71, "unenhanced_sommerfeld_coefficient_mJ_per_K2_per_mol_of_atoms": 1.66, "density_g_per_cm3": 6.75, "volume_Å3_per_atom": 13.0, "magnetic_order": "ferrimagnetic", "kind_of_order_is_decided_in_this_method": true, "net_moment_μB_per_formula_unit": 2.07, "dimensions_of_bonding": 3, "is_polar": false, "nearest_neighbours_Å": {"V–Fe": 2.52, "Ti–Fe": 2.62}, "neighbours": {"Ti": "8 Fe at 2.62 Å, 4 Ti at 2.96 Å and 2 V at 2.99 Å", "V": "8 Fe (4 at 2.52 and 4 at 2.56 Å), 5 V (1 at 2.95 and 4 at 2.96 Å) and 1 Ti at 2.99 Å", "Fe1": "8 V at 2.56 Å and 6 Fe (2 at 2.89 and 4 at 2.96 Å)", "Fe2": "4 V at 2.52 Å, 4 Ti at 2.62 Å and 5 Fe (1 at 2.89 and 4 at 2.96 Å)"}, "lowest_mixture_of_other_formulas": [{"formula": "TiFe2", "space_group": "Fd-3m", "share_of_atoms": 0.5, "formation_energy_eV_per_atom": -0.218, "structure_is_by_analogy": true}, {"formula": "V3Fe", "space_group": "P4/mmm", "share_of_atoms": 0.4, "formation_energy_eV_per_atom": -0.085, "structure_is_by_analogy": true}, {"formula": "VFe2", "space_group": "I4/mmm", "share_of_atoms": 0.1, "formation_energy_eV_per_atom": -0.127, "structure_is_by_analogy": true}], "energy_above_that_mixture_meV_per_atom": 38}, "structure": {"cell": {"a": 2.956, "c": 8.93}, "sites": [["Ti", "1a", 0, 0, 0], ["V", "2g", 0, 0, 0.3347], ["Fe", "1d", 0.5, 0.5, 0.5], ["Fe", "2h", 0.5, 0.5, 0.1765]], "relaxed_in": "r²SCAN", "before_relaxation": {"source": "a calculated one from the Alexandria database", "space_group": "P4/mmm", "cell": {"a": 2.897, "c": 8.738}, "sites": [["Ti", "1a", 0, 0, 0], ["V", "2g", 0, 0, 0.3357], ["Fe", "1d", 0.5, 0.5, 0.5], ["Fe", "2h", 0.5, 0.5, 0.1751]]}}, "notes_on_the_results": {"notes": ["The TiFe₂ in the mixture lies 7 meV per atom below a measured form, which is in space group P6_3/mmc (COD 1539904).", "The relaxed crystal is itself among the listed phases, one from Alexandria."]}, "run_times": {"relaxation_and_ground_state": ["The learned potential PET-OMat, first guess at the structure, which DFT may not use (6 atoms): 8 s on 4 vCPUs (AMD EPYC).", "r²SCAN single point, 2 runs (6 atoms, spin-polarised): 20 s (128 k-points) and 36 s (486 k-points, light settings) on 4 vCPUs (AMD EPYC).", "r²SCAN single point (12 atoms, 400 k-points, spin-polarised, light settings): 27 s on 16 vCPUs (AMD EPYC).", "r²SCAN relaxation (6 atoms, 486 k-points, spin-polarised, 8 steps): 32 s on 4 vCPUs (AMD EPYC).", "r²SCAN relaxation (12 atoms, 280 k-points, spin-polarised, 6 steps): 26 s on 16 vCPUs (AMD EPYC).", "r²SCAN single point, 26 runs: from 7 s (6 atoms, 588 k-points, light settings) to 69 s (12 atoms, 294 k-points, spin-polarised, light settings) on 4 vCPUs (AMD EPYC), summing to 9.7 min.", "r²SCAN single point, 13 runs (12 atoms, spin-polarised): from 11 s (300 k-points, light settings) to 26 s (400 k-points, light settings) on 16 vCPUs (AMD EPYC), summing to 3.5 min.", "r²SCAN single point with band energies (6 atoms, 1,152 k-points, bands at 247 k-points, spin-polarised): 14 s on 16 vCPUs (AMD EPYC).", "Together these used 2.0 vCPU-hours."]}}